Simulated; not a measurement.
{"formula": "LiScC", "space_group": "F-43m", "property": "refractive index and optical absorption", "method": {"name": "r²SCAN by independent particles, moved to HSE06's gap, without excitons, local fields, phonons or spin–orbit coupling", "program": "dft", "known_error": "In our tests on 54 crystals with direct gaps over 1.2 eV, it missed the refractive index measured below the gap by 3% on average, while Abbe numbers were about a quarter too high, and absorption near the edge was often only half the measured."}, "notes": ["The onsets share the error of HSE06's gap. In our tests on 150 semiconductors to which it gave 1 to 4 eV, HSE06 missed the measured gap by 0.3 eV on average, and was up to about 1 eV too narrow in ionic ones.", "The remaining notes are on the crystal's structure and ground state.", "In an intermetallic compound, boride, carbide or silicide of a transition metal, the gap in r²SCAN can be too wide as well as too narrow."], "caution": "Some of these results are doubtful; see the notes after them.", "values": {"refractive_index_at_long_wavelengths": 3.03, "electronic_permittivity": 9.15, "refractive_index_at_589_nm": 3.58, "abbe_number": null, "onset_of_direct_absorption_at_1_per_μm_eV": 1.71, "onset_above_band_gap_eV": 0.0, "onset_of_direct_absorption_at_10_per_μm_eV": 1.88, "direct_absorption_at_589_nm_per_μm": 15, "efficiency_of_an_ideal_solar_cell_0.5_μm_thick_by_direct_absorption_percent": 28.7}, "structure": {"cell": {"a": 5.307}, "sites": [["Li", "4a", 0, 0, 0], ["Sc", "4b", 0.5, 0.5, 0.5], ["C", "4c", 0.25, 0.25, 0.25]], "relaxed_in": "r²SCAN", "starting_structure": "a calculated one from the Alexandria database"}, "ground_state": {"method": "r²SCAN", "program": "dft", "energy_above_hull_meV_per_atom": 27, "magnetic_order": "none"}, "notes_on_the_results": {"notes": ["Every transition is moved up by 0.44 eV, which makes the least direct gap 1.71 eV, as in HSE06. That is also its band gap.", "The transition across r²SCAN's least direct gap, at X, is allowed: its Kane energy 2|p|²/m is 1.09 eV, as a mean over polarisations. That is summed over the 2 transitions within about 0.03 eV of the lowest.", "Up to 9 eV, the mean ε₂, smoothed by 0.1 eV, has peaks of 13 at 4.0 eV, 15 at 5.2 eV and 7.6 at 6.7 eV.", "Light of 589 nm lies above the direct gap, so the index there is the real part of a complex one, which we haven't tested and which can change fast with the wavelength. The index doesn't rise from 656 nm to 486, where it is 3.72 and 3.42, so it has no Abbe number.", "Sunlight (AM1.5G) offers 22.1 mA/cm² above the band gap of 1.71 eV, of which a film 500 nm thick on a mirror, with no reflection at its front, absorbs 22.1. With only the radiative loss of a perfect absorber with that gap, a film's efficiency would be 28.7%."]}, "run_times": {"this_property": ["HSE06 single point with band energies, 2 runs (3 atoms, 7×7×7 k-mesh): 4 s (bands at 2 k-points) and 8 s (bands at 1 k-point) on 16 vCPUs.", "r²SCAN single point with independent-particle optics (3 atoms, 432 k-points, 24 bands, k·p interpolation between the k-points): 12 s on 4 vCPUs (Intel Xeon).", "r²SCAN single point with independent-particle optics (3 atoms, 432 k-points, 1 k-point for the optics, 10 empty bands): 4 s on 4 vCPUs (Intel Xeon).", "Together these used 4.3 vCPU-minutes."]}}